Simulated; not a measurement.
{"series": "The residual resistivity of Al3Sc (L12) with Ir on sites of Al", "what_changes": "their number", "about": "These values are gathered from the members' own records, and the series may have further members that aren't given here. A pair of members is compared in the methods that have both. The methods disagree on it if two put it in opposite orders, each by more than any stated margin, and it's otherwise too close to tell if one is within that margin. Signs are counted likewise. A percentage is null where the mean size is within the margin. Agreement between methods doesn't show that they're right.", "quantities": [{"quantity": "the residual resistivity, in µΩ·cm", "methods_and_checks": ["The Kubo–Greenwood formula on plane-wave DFT in VASP, with our own extrapolation from an added scattering rate η to none, in three random supercells of about 200 sites, with their atoms at rest after relaxations by a learned potential and then PBEsol. The cells' scatter leaves a value unsure by several per cent or more, in all the methods alike, so close members' order is unsure. We didn't calculate whether a crystal would hold so much disorder. We compared about 680 of our results with about 3 defects for each 100 sites, in PBEsol, with the dilute limit by another method and program, which they needn't match exactly. In hosts with ample carriers, about 530 defects with no spin gave a median of 0.99 times that limit, with four fifths between 0.78 and 1.22 times, and all between 0.3 and 2.5. Another 70 weak scatterers, whose limit is under 5 µΩ·cm, gave 0.8 to 2.3 times, and 34 that were run with spin 0.2 to 1.9. In semimetals and other hosts with few carriers, 46 gave 0.1 to 3.3 times. That leaves out the cases that we call unresolved and ten whose guests lay in another place, and no larger amount was compared. The functionals share these errors, so their spread is no bound on them. This method narrowly passed its lab check on crystals. r²SCAN (or PBEsol, for three with moments) was off by a factor of 1.32 on average, where our limit for passing is 1.35, against the measured residual resistivities of 21 crystals with 2 to 26% of vacancies or solutes. It gave 0.6 to 1.3 times the measured value, but 3.5 times for one nitride whose perfect crystal is unstable. It put in the right order all ten pairs that differ only in amount, and whose measured values differ by over 20%. None had interstitials or exchanged atoms, and none was of NiAl, TiN, Ru, Mo, Rh or Ir."], "members": [{"member": "2.9 for each 100 of all its sites, which is 4% of its Al sites", "r²SCAN": 52.2, "PBEsol": 52.0, "LDA": 52.3}, {"member": "12.0 for each 100 of all its sites, which is 16% of its Al sites", "r²SCAN": 131.0, "PBEsol": 129.0, "LDA": 129.0}], "agreement": {"margin": 2.0, "all methods": {"on_each_member's_sign": {"agree": 2, "disagree": 0}, "on_each_pair's_order": {"agree": 1, "disagree": 0}}, "PBEsol against r²SCAN": {"on_each_member's_sign": {"agree": 2, "disagree": 0}, "on_each_pair's_order": {"agree": 1, "disagree": 0}, "mean_difference": -1.1, "mean_absolute_difference_as_percent_of_the_mean_size": 1.2, "mean_absolute_difference_in_changes_between_members_as_percent_of_their_mean_size": 2.3}, "LDA against r²SCAN": {"on_each_member's_sign": {"agree": 2, "disagree": 0}, "on_each_pair's_order": {"agree": 1, "disagree": 0}, "mean_difference": -0.95, "mean_absolute_difference_as_percent_of_the_mean_size": 1.1, "mean_absolute_difference_in_changes_between_members_as_percent_of_their_mean_size": 2.7}}}]}